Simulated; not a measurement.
{"step": "Ti(CH3NCH2)* → Ti* + CH3NCH2*", "face": "TiSi(210)", "about": "Part of a network of reactions for the thermal atomic layer deposition of TiSi on itself. The slab was cut from the crystal at rev-vdW-DF2's lattice (a = 6.520, b = 3.632, c = 4.994 Å), and is 8.2 Å thick, with its lowest 56% of atoms held and Si outermost. In rev-vdW-DF2 it had the lowest surface energy of 38 endings of 9 low-index faces that aren't polar, each in its smallest cell, at chemical potentials midway between those of the film's equilibria with its two neighbouring solids. In rev-vdW-DF2's tests of this slab with Cl, CO and an adatom, a finer k-mesh than the energies' moved an energy of adsorption by up to 0.005 eV (0.3%), a wider cell (where the site was the same) by 0.006 eV (0.4%), and more held layers by 0.03 eV (1.6%), where the percentages are of those energies' mean size.", "method": "Plane-wave PAW DFT in our DFT code. rev-vdW-DF2 made the structures and vibrations, from starts that learned potentials proposed, and r²SCAN+rVV10, optB88-vdW and RPBE are single points on those structures. optB88-vdW is close kin to rev-vdW-DF2, so their agreement shows little, and RPBE has no dispersion, so it binds large fragments too weakly. A star marks what is adsorbed. Each fragment is alone in its cell on a clean face, where a film that grows is crowded and rough. Energies are electronic, with no zero-point energy unless they say so. The slab is Ti32Si32, with its lowest 36 atoms held, in a cell of 0.97 nm² by 25 Å, with a dipole correction. Its k-mesh is 2×2 shifted for structures and 3×3 shifted for energies, which are extrapolated from a Gaussian smearing of 0.2 eV. Each energy had a search for lower electronic states. rev-vdW-DF2's also tested for a magnet, and the other methods have spin only where it found one. Wavenumbers are with the slab held still, so by the reduced mass the stretch of a bond to one of its atoms is too low, by up to about half where that atom is much the lighter. Reactants and products are each at their lowest found, and apart, from runs that aren't among those timed here. Atoms count as bonded within 1.22 times the sum of their covalent radii plus 0.1 Å, and hollows of different stacking aren't told apart.", "search": "The learned potential PET-MAD began 18 scans and 40 guesses with the bonds half made, and refined the lowest, which it also tried at 24 other places. Another learned potential climbed from 32 copies of the lowest tops. DFT tried 4 of the lowest paths, and a lower one may exist. Moves between sites and conformers are taken to be faster than the step. One calculator jumped between all these structures, which is the likely cause of any warning on its trajectory's energy.", "known_errors": ["Against 15 barriers of small molecules on Ru, Rh, Ir and NiAl, derived from measurements (three are those of functionals that match molecular beams, one of them RPBE), the mean absolute error was 0.41 eV (46% of the mean size) in rev-vdW-DF2, 0.50 (55%) in r²SCAN+rVV10, 0.35 (39%) in optB88-vdW and 0.16 (18%) in RPBE. On average rev-vdW-DF2 put the 7 from the gas 0.56 eV (77%) too low, the 5 splittings on the surface 0.29 eV (31%) too low and the 3 recombinations 0.28 eV (22%) too high. In rev-vdW-DF2, 29 differences between them of over 0.2 eV (0.87 on average) were 58% off, and 86% had the right sign. So rev-vdW-DF2 missed our pass mark (0.2 eV and 25%, with differences under 50% off and 85% right in sign). RPBE met it. Trends between faces are barely tested. No measured case had a halogen, a precursor or a large ligand, or was on Mo or a silicide.", "In all 26 whole reactions that were checked against tabulated enthalpies (of metal halides, carbonyls and RuO₄), all four methods put the way from the gaseous precursor to the film too far uphill, by a mean 1.6 to 1.9 eV a molecule (47% to 57% of the mean size). Their spread doesn't show this error, and how it's shared among the steps is unknown.", "A random 162 steps were searched again on PET-MAD alone, about three times as hard and from another seed. In rev-vdW-DF2 its top was over 0.1 eV lower (about 14% of a typical barrier) in 24, and that much higher in 11. Only 10 of the lower ones were converged saddles that lead to the products, and those were at most 0.5 eV lower.", "As a test of the program alone, VASP made r²SCAN+rVV10 single points on the same structures for 1099 steps of smaller fragments without spin. Its barriers differed from our DFT code's by a mean 0.004 eV (0.6% of their mean size), and by at most 0.03."], "outcome": "The top is a saddle that was converged on DFT's forces, with a negative curvature along its mode. DFT relaxations from its two sides gave the structures before and after it. Those could stop at 0.05 eV/Å, so either may be a shelf and no true minimum.", "top_above_the_reactants_eV": {"rev-vdW-DF2": 1.25, "r²SCAN+rVV10": 1.2, "optB88-vdW": 1.24, "RPBE": 1.32, "range": "0.12 eV, 10% of their mean size (0.05 eV without RPBE)"}, "reaction_energy_eV": {"rev-vdW-DF2": 0.77, "r²SCAN+rVV10": 0.71, "optB88-vdW": 0.83, "RPBE": 0.93, "range": "0.22 eV, 27% of their mean size (0.12 eV without RPBE)", "signs": "agree"}, "rates": {"about": "By transition-state theory, at kT/h over the highest in free energy of the top and the two sides, with no tunnelling, diffusion or count of equivalent paths. Where two fragments meet, a constant is per site, and is to be multiplied by both coverages. The adsorbate's atoms vibrate harmonically on a rigid slab, with imaginary modes and those under 50 cm⁻¹ raised to that, which understates the entropy of what is loosely bound.", "°C": [200, 300, 400], "forward": {"rev-vdW-DF2_zero_point_change_to_the_top_eV": -0.05, "rev-vdW-DF2_prefactor_over_the_top_at_300_°C_per_s": "1.0e+13", "log10_rate_constant_per_s": {"rev-vdW-DF2": [0.2, 2.4, 4.0], "r²SCAN+rVV10": [0.6, 2.8, 4.4], "optB88-vdW": [0.2, 2.5, 4.1], "RPBE": [-0.6, 1.8, 3.5], "range": [1.2, 1.0, 0.9], "range_without_RPBE": [0.4, 0.4, 0.4]}}, "backward": {"rev-vdW-DF2_zero_point_change_to_the_top_eV": -0.05, "rev-vdW-DF2_prefactor_over_the_top_at_300_°C_per_s": "9.8e+12", "log10_rate_constant_per_s": {"rev-vdW-DF2": [8.5, 9.3, 9.9], "r²SCAN+rVV10": [8.3, 9.2, 9.7], "optB88-vdW": [9.1, 9.8, 10.3], "RPBE": [9.4, 10.1, 10.5], "range": [1.1, 0.9, 0.8], "range_without_RPBE": [0.8, 0.6, 0.6]}}}, "in_rev-vdW-DF2": {"apart": {"Ti(CH3NCH2)*": "Ti to 2 Si and 3 Ti; N to 1 Ti", "Ti*": "Ti to 3 Si and 2 Ti", "CH3NCH2*": "C to 2 Ti; H to 1 Ti; N to 1 Si and 1 Ti"}, "along_the_path": {"before": {"eV_against_the_top_on_the_structures_mesh": -1.18, "parting_Ti1–N5_Å": 2.04, "bonded": "Ti to 3 Si and 2 Ti; C to 1 Si and 2 Ti; H to 1 Ti; N to 1 Ti"}, "top": {"eV_against_the_top_on_the_structures_mesh": 0.0, "parting_Ti1–N5_Å": 3.2, "bonded": "Ti to 2 Si and 1 Ti; C to 1 Si and 2 Ti; H to 1 Ti; N to 1 Ti"}, "after": {"eV_against_the_top_on_the_structures_mesh": -0.33, "parting_Ti1–N5_Å": 4.7, "bonded": "Ti to 3 Si and 2 Ti; C to 1 Si and 2 Ti; H to 1 Ti; N to 1 Ti"}}, "at_the_top": {"bonds_to_the_slab_Å": {"Ti1–Ti(s)": [2.23], "Ti1–Si(s)": [2.71, 2.87], "C2–Si(s)": [2.08], "C2–Ti(s)": [2.41, 2.62], "H4–Ti(s)": [2.13], "N5–Ti(s)": [1.92]}, "own_bonds_Å": {"C2–H3": 1.11, "C2–H4": 1.14, "C2–N5": 1.44, "N5–C6": 1.43, "C6–H7": 1.11, "C6–H8": 1.11, "C6–H9": 1.11}, "bader_charge_e": -0.27, "bader_charges_e": {"Ti1": 0.82, "C2": -0.29, "H3": 0.04, "H4": -0.05, "N5": -1.11, "C6": 0.35, "H7": 0.0, "H8": -0.05, "H9": 0.02}, "work_function_eV": {"clean": 4.59, "with_it": 3.54}, "d_band_centre_of_the_bonded_atoms_when_clean_eV": 1.07, "moment_of_the_cell_μB": 1.32, "largest_move_of_a_slab_atom_Å": 0.24, "wavenumbers_cm-1": "78i 64 95 129 168 193 208 261 312 378 557 684 876 1056 1074 1105 1173 1207 1373 1394 1409 1437 2488 2813 2853 2861 2896", "structure_Å": "Ti1 0.00 0.00 1.25; C2 4.09 1.80 1.34; H3 4.85 1.85 2.14; H4 3.68 2.86 1.28; N5 3.07 0.81 1.64; C6 2.42 0.95 2.90; H7 1.84 1.89 2.97; H8 1.74 0.08 3.06; H9 3.13 0.93 3.75; Ti(s) -0.04 0.00 -0.98; Si(s) 1.52 -1.90 0.07; Si(s) -0.71 2.54 0.12; Ti(s) 3.77 3.27 -0.80; Ti(s) 3.11 0.20 -0.18; Si(s) 5.53 1.16 -0.03"}}, "run_times": ["a search for a fragment's poses with the learned potential PET-MAD (73 atoms): 492 s on 16 vCPUs (AMD EPYC).", "a search for a step's saddles with the learned potential PET-MAD (73 atoms): 1,083 s on 16 vCPUs (Intel Xeon).", "rev-vdW-DF2 search for a saddle and its ends in our DFT code, with the learned potential PET-MAD choosing the steps, 2 runs (73 atoms): 653 to 2,600 s each on 16 vCPUs (Intel Xeon).", "rev-vdW-DF2 relaxation of a slab in our DFT code (64 atoms): 52 s on 16 vCPUs (Intel Xeon).", "rev-vdW-DF2 single point on a slab in our DFT code, with a search for lower electronic states, 3 runs (64 to 73 atoms): 60 to 573 s each on 16 vCPUs (AMD EPYC, Intel Xeon).", "r²SCAN+rVV10 single point on a slab in our DFT code, with a search for lower electronic states, 2 runs (64 to 73 atoms): 339 to 346 s each on 16 vCPUs (AMD EPYC, Intel Xeon).", "optB88-vdW single point on a slab in our DFT code, with a search for lower electronic states, 2 runs (64 to 73 atoms): 72 to 312 s each on 16 vCPUs (AMD EPYC, Intel Xeon).", "RPBE single point on a slab in our DFT code, with a search for lower electronic states, 2 runs (64 to 73 atoms): 32 to 271 s each on 16 vCPUs (Intel Xeon).", "searches for saddles and their ends with a learned potential, and not DFT (73 atoms): 28 s on one shared H100.", "rev-vdW-DF2 force constants of an adsorbate by finite differences in our DFT code, 2 runs (73 atoms): 398 to 1,216 s each on 16 vCPUs (AMD EPYC, Intel Xeon)."]}